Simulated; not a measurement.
{"formula": "RbTlCuBr4", "space_group": "P-1", "property": "effective masses", "method": {"name": "r²SCAN+rVV10 without spin–orbit coupling or phonons, as the bare bands' conductivity masses, averaged over each edge's carriers at 300 K", "program": "The DFT code and BoltzTraP2 26.3.1", "known_error": "We have no test on magnets or on bands as narrow as its holes', whose masses depend strongly on the functional, and whose real carriers often hop as small polarons."}, "notes": ["A carrier's mass is the harmonic mean over directions.", "The distance to the next band is the least at one k-point, among the states within 0.1 eV of the edge.", "Spin–orbit coupling on its heavy atoms can change the masses markedly.", "The moments are held in their order, which a real crystal may have lost at 300 K. Another order, even of nearly the same energy, can halve or double a heavy mass.", "The remaining notes are on the crystal's structure and ground state.", "r²SCAN binds monovalent Cu in halides too weakly against divalent Cu and the metal, by 0.3 to 0.5 eV for each Cu atom in our tests against measurement. So it makes the real CuCl, CuBr and CuI unstable, and halides with less Cu too stable.", "Without a U, the gap in r²SCAN+rVV10 of a compound with moments on an open d shell can be several times too narrow.", "r²SCAN+rVV10 can choose the wrong magnetic order, or give one to a crystal that really has none."], "caution": "Some of these results are doubtful; see the notes after them.", "structure": {"cell": {"a": 6.944, "b": 7.044, "c": 9.451, "alpha": 108.57, "beta": 92.8, "gamma": 90.52}, "sites": [["Rb", "2i", 0.2431, 0.199, 0.028], ["Tl", "2i", 0.2618, 0.3252, 0.5977], ["Cu", "2i", 0.2572, 0.8127, 0.2346], ["Br", "2i", 0, 0.0327, 0.3092], ["Br", "2i", 0.2066, 0.5654, 0.3518], ["Br", "2i", 0.2639, 0.6535, 0.9642], ["Br", "2i", 0.4908, 0.9464, 0.7056]], "relaxed_in": "r²SCAN+rVV10", "starting_structure": "a calculated one from the Alexandria database"}, "values": {"electron_mass_mₑ": 2.7, "electron_masses_by_direction_mₑ": {"at 2° from a": 1.1, "at 4° from the normal to the ac plane": 11, "at 6° from c": 14}, "electron_density_of_states_mass_mₑ": 5.0, "effective_density_of_conduction_states_at_300_K_per_cm3": 2.8e+20, "distance_to_the_next_conduction_band_of_its_spin_eV": 0.01, "hole_mass_mₑ": 3.5, "hole_masses_by_direction_mₑ": {"at 7° from the normal to the ab plane": 2.1, "at 6° from b": 3.8, "at 7° from the normal to the bc plane": 9.2}, "hole_density_of_states_mass_mₑ": 4.3, "effective_density_of_valence_states_at_300_K_per_cm3": 2.2e+20, "distance_to_the_next_valence_band_of_its_spin_eV": 0.0}, "ground_state": {"method": "r²SCAN+rVV10", "program": "dft", "energy_above_hull_meV_per_atom": 37, "magnetic_order": "antiferromagnetic"}, "notes_on_the_results": {"notes": ["The gap of these bands, 0.35 eV, is well under HSE06's, 1.54, but HSE06 can overstate the gaps of such compounds, so either may be the nearer.", "The magnetic cell is twice as large as the crystal's primitive cell. That folds the bands, so the next band can be the same one, brought from another wavevector.", "The remaining notes are on the crystal's structure and ground state.", "The crystal's relaxation began in space group P2_1/m with 14 atoms in the primitive cell, and didn't keep that symmetry.", "The ground state's band edges weren't searched for again with spin–orbit coupling, so its gap with that may be too wide."]}, "run_times": {"this_property": ["r²SCAN+rVV10 single point with band energies, 8 runs (28 atoms, 108 k-points, spin-polarised): from 90 s (bands at 2 k-points) to 7.3 min (bands at 282 k-points) on 16 vCPUs, summing to 33 min.", "BoltzTraP2, band interpolation and Boltzmann transport (28 atoms, 22 bands, 548 irreducible k-points): 5 s on 4 vCPUs (AMD EPYC).", "Together these used 8.8 vCPU-hours."]}}